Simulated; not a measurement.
{"formula": "Co2NiInN", "space_group": "P4/mmm", "property": "relaxed structure and formation energy", "method": {"name": "r²SCAN", "program": "dft", "known_error": "On magnetic metals in our tests, it missed measured formation enthalpies by 0.08 eV per atom and volumes by 2% on average. Its competing phases and elements may have used any of our builds. Put on one zero, their energies agreed within 0.13 meV per atom in nine of ten, but about one magnetic run in fifty ended in another state."}, "notes": ["A learned potential took the relaxation's first steps, and DFT finished it. No distortion of lower symmetry was looked for, except any that an order of spins or orbitals brings, so the crystal may be unstable against one.", "The hull is built from a list of measured and predicted phases of these elements, in the same method. Most of those were relaxed by a learned potential and then loosely by DFT, which in a few left the potential's cell as it was.", "In our tests the cohesive energies of 22 transition metals missed by 0.4 eV per atom on average, and a compound carries its elements' errors in proportion.", "The states at the Fermi level are averaged over about 0.1 eV.", "Our list of phases has no other structure of this formula, so none was compared.", "r²SCAN can give a metal moments that are too large, or that the real one lacks, and can choose the wrong order.", "r²SCAN puts the magnetic metals Cr, Fe and Co too low in energy beside many of their compounds, so this crystal's energy above the hull may be too high."], "values": {"formation_energy_eV_per_atom": -0.021, "energy_above_hull_meV_per_atom": 71, "cohesive_energy_eV_per_atom": 4.28, "band_gap_eV": 0.0, "states_at_fermi_level_per_eV_per_atom": 0.44, "unenhanced_sommerfeld_coefficient_mJ_per_K2_per_mol_of_atoms": 1.04, "density_g_per_cm3": 9.03, "volume_Å3_per_atom": 11.23, "magnetic_order": "ferromagnetic", "kind_of_order_is_decided_in_this_method": true, "net_moment_μB_per_formula_unit": 2.19, "dimensions_of_bonding": 3, "is_polar": false, "nearest_neighbours_Å": {"Co–N": 1.9, "Ni–N": 1.95, "Ni–In": 2.68}, "neighbours": {"Co": "2 N at 1.90 Å (180° apart), 4 Co at 2.68 Å, 4 Ni at 2.72 Å and 4 In at 2.72 Å", "Ni": "2 N at 1.95 Å (180° apart), 4 In at 2.68 Å and 8 Co at 2.72 Å", "In": "4 Ni at 2.68 Å and 8 Co at 2.72 Å [cuboctahedron]", "N": "4 Co at 1.90 Å and 2 Ni at 1.95 Å [NCo₄Ni₂ octahedron]"}, "shortest_distances_of_other_pairs_Å": {"Ni–Ni": 3.79, "In–In": 3.79}, "lowest_mixture_of_other_formulas": [{"formula": "NiIn", "space_group": "P6/mmm", "share_of_atoms": 0.4, "formation_energy_eV_per_atom": -0.222, "structure_is_from": "the Materials Project"}, {"formula": "Co", "share_of_atoms": 0.4}, {"formula": "N2", "space_group": "Pa-3", "share_of_atoms": 0.2, "formation_energy_eV_per_atom": -0.016, "structure_is_from": "the Materials Project"}], "energy_above_that_mixture_meV_per_atom": 71}, "structure": {"cell": {"a": 3.795, "c": 3.9}, "sites": [["Co", "2e", 0, 0.5, 0.5], ["Ni", "1a", 0, 0, 0], ["In", "1c", 0.5, 0.5, 0], ["N", "1b", 0, 0, 0.5]], "relaxed_in": "r²SCAN", "before_relaxation": {"source": "a calculated one from the Alexandria database", "space_group": "P4/mmm", "cell": {"a": 3.82, "c": 3.926}, "sites": [["Co", "2e", 0, 0.5, 0.5], ["Ni", "1a", 0, 0, 0], ["In", "1c", 0.5, 0.5, 0], ["N", "1b", 0, 0, 0.5]]}}, "notes_on_the_results": {"notes": ["The formation energy is relative to ferromagnetic fcc Co (lower in r²SCAN than its usual form), ferromagnetic fcc Ni, tetragonal In and N₂ molecules."]}, "run_times": {"relaxation_and_ground_state": ["The learned potential PET-OMat, first guess at the structure, which DFT may not use (5 atoms): 9 s on 4 vCPUs (AMD EPYC).", "r²SCAN single point, 13 runs: from 8 s (5 atoms, 150 k-points, spin-polarised) to 36 s (10 atoms, 384 k-points, spin-polarised, light settings) on 4 vCPUs (AMD EPYC), summing to 3.8 min.", "r²SCAN single point, 4 runs (20 atoms, spin-polarised): from 13 s (192 k-points, light settings) to 31 s (392 k-points) on 16 vCPUs (AMD EPYC), summing to 76 s.", "r²SCAN relaxation (5 atoms, 686 k-points, spin-polarised, 5 steps): 18 s on 4 vCPUs (AMD EPYC).", "r²SCAN relaxation, 3 runs (spin-polarised): from 13 s (10 atoms, 384 k-points, 4 steps) to 27 s (20 atoms, 196 k-points, 5 steps) on 16 vCPUs (AMD EPYC), summing to 59 s.", "r²SCAN single point with band energies (5 atoms, 1,568 k-points, bands at 322 k-points, spin-polarised): 10 s on 16 vCPUs (AMD EPYC).", "Together these used 56 vCPU-minutes."]}}